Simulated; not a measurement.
{"formula": "Na5IO4Cl2", "space_group": "Amm2", "property": "band gap", "method": {"name": "HSE06, without phonons or spin–orbit coupling, but for the values that name the coupling", "program": "dft", "known_error": "In our tests on crystals other than halides to which it gave 4 to 6 eV, HSE06 missed 14 measured band gaps by 0.4 eV on average, nearly always too narrow, and 28 edges of absorption by as much, either way."}, "notes": ["The change that spin–orbit coupling makes to the gap is from HSE06 made self-consistent with it.", "Coordinates of k are in the reciprocal axes of the conventional cell."], "values": {"band_gap_eV": 4.66, "gap_type": "direct", "valence_top_at": "zone-boundary point k = (0.5, 0, 0)", "conduction_bottom_at": "zone-boundary point k = (0.5, 0, 0)", "least_direct_gap_eV": 4.66, "band_gap_with_spin_orbit_eV": 4.63, "gap_type_with_spin_orbit": "indirect, but nearly direct", "least_direct_gap_with_spin_orbit_eV": 4.65}, "structure": {"cell": {"a": 6.905, "b": 10.681, "c": 6.294}, "sites": [["Na", "2a", 0, 0, 0], ["Na", "8f", 0.2811, 0.198, 0.35], ["I", "2b", 0.5, 0, 0.0216], ["Cl", "4d", 0, 0.1661, 0.6639], ["O", "4c", 0.2834, 0, 0.1951], ["O", "4e", 0.5, 0.1824, 0.0472]], "relaxed_in": "r²SCAN", "starting_structure": "a calculated one from the Alexandria database"}, "ground_state": {"method": "r²SCAN", "program": "dft", "energy_above_hull_meV_per_atom": 94, "band_gap_eV": 3.72, "band_gap_with_spin_orbit_eV": 3.69, "magnetic_order": "none"}, "run_times": {"this_property": ["HSE06 single point with band energies, 2 runs (12 atoms, 3×3×3 k-mesh): 8 s (bands at 1 k-point) and 20 s (bands at 5 k-points) on 16 vCPUs (Intel Xeon).", "HSE06+SOC single point with band energies (12 atoms, 3×3×3 k-mesh, bands at 1 k-point): 4.1 min on 16 vCPUs (Intel Xeon).", "Together these used 74 vCPU-minutes."]}}